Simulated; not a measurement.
{"formula": "ScNi7", "space_group": "Fm-3m", "property": "relaxed structure and formation energy", "method": {"name": "r²SCAN", "program": "dft", "known_error": "On magnetic metals in our tests, it missed measured formation enthalpies by 0.08 eV per atom and volumes by 2% on average. Its competing phases and elements may have used any of our builds. Put on one zero, their energies agreed within 0.13 meV per atom in nine of ten, but about one magnetic run in fifty ended in another state."}, "notes": ["A learned potential took the relaxation's first steps, and DFT finished it. No distortion of lower symmetry was looked for, except any that an order of spins or orbitals brings, so the crystal may be unstable against one.", "The hull is built from a list of measured and predicted phases of these elements, in the same method. Most of those were relaxed by a learned potential and then loosely by DFT, which in a few left the potential's cell as it was.", "In our tests the cohesive energies of 22 transition metals missed by 0.4 eV per atom on average, and a compound carries its elements' errors in proportion.", "The states at the Fermi level are averaged over about 0.1 eV.", "A label such as Ni1 counts that element's sites, in the structure's order.", "The formation energy is relative to hcp Sc (ferromagnetic in r²SCAN, unlike the real metal; the moments lower that metal by about 40 meV per Sc atom) and ferromagnetic fcc Ni.", "Our list of phases has no other structure of this formula, so none was compared.", "r²SCAN can give a metal moments that are too large, or that the real one lacks, and can choose the wrong order."], "structure": {"cell": {"a": 7.147}, "sites": [["Sc", "4a", 0, 0, 0], ["Ni", "4b", 0.5, 0.5, 0.5], ["Ni", "24d", 0, 0.25, 0.25]], "relaxed_in": "r²SCAN", "before_relaxation": {"source": "a calculated one from the Alexandria database", "space_group": "Fm-3m", "cell": {"a": 7.226}, "sites": [["Sc", "4a", 0, 0, 0], ["Ni", "4b", 0.5, 0.5, 0.5], ["Ni", "24d", 0, 0.25, 0.25]]}}, "values": {"formation_energy_eV_per_atom": -0.105, "energy_above_hull_meV_per_atom": 100, "cohesive_energy_eV_per_atom": 4.68, "band_gap_eV": 0.0, "states_at_fermi_level_per_eV_per_atom": 1.14, "unenhanced_sommerfeld_coefficient_mJ_per_K2_per_mol_of_atoms": 2.68, "density_g_per_cm3": 8.29, "volume_Å3_per_atom": 11.41, "magnetic_order": "ferromagnetic", "kind_of_order_is_decided_in_this_method": true, "net_moment_μB_per_formula_unit": 3.38, "dimensions_of_bonding": 3, "is_polar": false, "nearest_neighbours_Å": {"Ni–Ni": 2.53, "Sc–Ni": 2.53}, "neighbours": {"Sc": "12 Ni at 2.53 Å [cuboctahedron]", "Ni1": "12 Ni at 2.53 Å [cuboctahedron]", "Ni2": "2 Sc at 2.53 Å and 10 Ni at 2.53 Å [cuboctahedron]"}, "lowest_mixture_of_other_formulas": [{"formula": "ScNi4", "space_group": "C2/m", "share_of_atoms": 0.625, "formation_energy_eV_per_atom": -0.329, "structure_is_by_analogy": true}, {"formula": "Ni", "share_of_atoms": 0.375}], "energy_above_that_mixture_meV_per_atom": 100}, "run_times": {"relaxation_and_ground_state": ["The learned potential PET-OMat, first guess at the structure, which DFT may not use (8 atoms): 7 s on 4 vCPUs (AMD EPYC).", "r²SCAN single point, 10 runs: from 5 s (8 atoms, 8×8×8 k-mesh, light settings) to 44 s (16 atoms, 256 k-points, spin-polarised, light settings) on 4 vCPUs, summing to 3.0 min.", "r²SCAN single point, 3 runs (16 atoms, 256 k-points, spin-polarised, light settings): 11 to 24 s each on 16 vCPUs (AMD EPYC), summing to 51 s.", "r²SCAN relaxation (8 atoms, 432 k-points, spin-polarised, 4 steps): 15 s on 4 vCPUs (AMD EPYC).", "r²SCAN relaxation, 3 runs (16 atoms, spin-polarised): from 17 s to 59 s (both of those: 242 k-points, 4 steps) on 16 vCPUs (AMD EPYC), summing to 2.1 min.", "r²SCAN single point with band energies (8 atoms, 1,024 k-points, bands at 96 k-points, spin-polarised): 35 s on 4 vCPUs (Intel Xeon).", "Together these used 62 vCPU-minutes."]}}